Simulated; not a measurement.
{"formula": "SrCa(SO4)2", "space_group": "P-3m1", "property": "phonon spectrum", "method": {"name": "harmonic phonons by finite displacements in r²SCAN", "program": "Our DFT code for the forces and phonopy 4.13 for the interpolation, with our own scripts for the force constants and sums", "known_error": "In our tests of r²SCAN, 11 of 136 crystals with a measured structure had an imaginary mode, and in 7 crystals whose lowest mode was at 20i to 73i cm⁻¹, VASP's lay within 9 cm⁻¹ of it."}, "notes": ["The force constants are from frozen waves at 4 distinct wavevectors, on a superlattice that is at least 10 Å across.", "The LO–TO splitting is from Born charges and ε∞ found by perturbation theory in our DFT code with r²SCAN.", "The optical frequencies at Γ are without the shift of the longitudinal modes.", "The zone's boundary is listed only where a wave doubles the cell.", "The dispersion's lines are in the reciprocal axes of the conventional cell, and run from Γ up to the wave that doubles the primitive cell. A point with * is interpolated, which is least sure for the lowest branches, and can make a real mode imaginary. At ζ = 0 the longitudinal modes have their shift for that direction.", "A negative frequency is an imaginary one.", "The remaining notes are on the crystal's structure and ground state.", "The gap in r²SCAN is typically 20 to 30% too narrow, by our tests."], "caution": "Some of these results are doubtful; see the notes after them.", "structure": {"cell": {"a": 5.276, "c": 7.378}, "sites": [["Sr", "1a", 0, 0, 0], ["Ca", "1b", 0, 0, 0.5], ["S", "2d", "1/3", "2/3", 0.2139], ["O", "2d", "1/3", "2/3", 0.0147], ["O", "6i", 0.1807, 0.8193, 0.2812]], "relaxed_in": "r²SCAN", "starting_structure": "a calculated one from the Alexandria database"}, "values": {"has_imaginary_modes": true, "most_imaginary_frequency_cm-1": -52, "most_imaginary_at": "A", "highest_frequency_cm-1": 1226, "optical_frequencies_at_gamma_cm-1": [-49, -49, 36, 52, 115, 115, 141, 141, 173, 173, 178, 191, 213, 213, 314, 439, 439, 445, 445, 609, 618, 618, 619, 619, 631, 1026, 1027, 1099, 1099, 1101, 1101, 1160, 1202], "highest_longitudinal_frequency_at_gamma_cm-1": 1226, "frequencies_at_zone_boundary_cm-1": {"A": [-52, -52, 35, 53, 87, 87, 100, 100, 112, 123, 134, 134, 146, 146, 219, 228, 228, 369, 441, 441, 443, 443, 615, 615, 621, 621, 631, 631, 1027, 1027, 1099, 1099, 1101, 1101, 1203, 1226], "L": [-44, 31, 88, 102, 110, 113, 116, 122, 152, 153, 159, 168, 175, 184, 191, 214, 248, 283, 435, 436, 442, 455, 610, 615, 618, 619, 626, 638, 1020, 1020, 1100, 1105, 1148, 1151, 1169, 1210], "M": [-34, 38, 64, 83, 87, 102, 140, 147, 149, 153, 153, 163, 173, 179, 195, 227, 246, 293, 432, 440, 440, 455, 612, 613, 617, 623, 629, 631, 1020, 1021, 1100, 1104, 1133, 1157, 1173, 1219]}, "dispersion_cm-1": {"(ζ, 0, 0)": {"ζ = 0": [-49, -18, 0, 0, 0, 36, 52, 115, 115, 141, 150, 173, 173, 178, 191, 213, 290, 314, 439, 439, 445, 445, 609, 618, 619, 619, 625, 631, 1026, 1027, 1099, 1101, 1101, 1160, 1202, 1212], "ζ = 1/4*": [-33, 42, 45, 59, 73, 95, 103, 131, 139, 139, 146, 166, 169, 175, 180, 221, 276, 302, 435, 441, 442, 448, 610, 612, 620, 624, 624, 633, 1023, 1024, 1099, 1103, 1116, 1160, 1186, 1217], "ζ = 1/2": [-34, 38, 64, 83, 87, 102, 140, 147, 149, 153, 153, 163, 173, 179, 195, 227, 246, 293, 432, 440, 440, 455, 612, 613, 617, 623, 629, 631, 1020, 1021, 1100, 1104, 1133, 1157, 1173, 1219]}, "(ζ, ζ, 0)": {"ζ = 0": [-49, -18, 0, 0, 0, 36, 52, 115, 115, 141, 150, 173, 173, 178, 191, 213, 290, 314, 439, 439, 445, 445, 609, 618, 619, 619, 625, 631, 1026, 1027, 1099, 1101, 1101, 1160, 1202, 1212], "ζ = 1/3*": [-6, 28, 28, 121, 121, 122, 135, 135, 158, 158, 167, 169, 169, 169, 189, 234, 234, 280, 431, 440, 440, 453, 612, 614, 614, 619, 634, 634, 1019, 1019, 1113, 1113, 1131, 1162, 1162, 1209], "ζ = 1/2": [-34, 38, 64, 83, 87, 102, 140, 147, 149, 153, 153, 163, 173, 179, 195, 227, 246, 293, 432, 440, 440, 455, 612, 613, 617, 623, 629, 631, 1020, 1021, 1100, 1104, 1133, 1157, 1173, 1219]}, "(0, 0, ζ)": {"ζ = 0": [-49, -49, 0, 0, 0, 36, 52, 115, 115, 141, 141, 173, 173, 191, 202, 213, 213, 367, 439, 439, 445, 445, 618, 618, 619, 619, 631, 631, 1027, 1028, 1099, 1099, 1101, 1101, 1202, 1226], "ζ = 1/4*": [-49, -49, 36, 45, 45, 52, 61, 118, 118, 135, 135, 158, 158, 164, 214, 222, 222, 368, 439, 439, 444, 444, 616, 616, 620, 620, 631, 631, 1027, 1028, 1099, 1099, 1101, 1101, 1202, 1226], "ζ = 1/2": [-52, -52, 35, 53, 87, 87, 100, 100, 112, 123, 134, 134, 146, 146, 219, 228, 228, 369, 441, 441, 443, 443, 615, 615, 621, 621, 631, 631, 1027, 1027, 1099, 1099, 1101, 1101, 1203, 1226]}}, "density_of_states": {"bin_width_cm-1": 100, "percent_of_modes": [11, 28, 8, 1, 11, 0, 17, 0, 0, 0, 6, 13, 3], "percent_imaginary": 2.4}, "mean_frequency_cm-1": null, "zero_point_energy_meV_per_atom": null, "vibrational_entropy_J_per_K_mol_atoms": null, "isochoric_heat_capacity_J_per_K_mol_atoms": null}, "ground_state": {"method": "r²SCAN", "program": "our DFT code", "energy_above_hull_meV_per_atom": 48, "magnetic_order": "none"}, "notes_on_the_results": {"notes": ["There are imaginary modes at 4 of the 4 wavevectors that were calculated. The lowest calculated mode is 52i cm⁻¹ at A. It has 59% of its kinetic energy on Sr and 40% on O, and moves the atoms mostly perpendicular to c. Sr moves furthest. So the crystal would distort at 0 K, unless zero-point motion prevents it. Heat can make such a structure stable, which harmonic phonons can't show.", "The sums over the modes don't count as values, since they need every mode to be real. With every imaginary mode, which is 2.4% of all, taken as a real one of the same size, the sums over the zone give a mean frequency of 472 cm⁻¹, a zero-point energy of 87.7 meV per atom, and at 298 K an entropy of 21.6 and a heat capacity of 16.6 J/(K·mol of atoms). The lowest gap in the spectrum runs from 369 to 431 cm⁻¹."]}, "run_times": {"this_property": ["Our DFT code, r²SCAN single point, 13 runs (12 atoms, 72 k-points): 10 to 26 s each on 4 vCPUs (Intel Xeon), summing to 4.2 min.", "Our DFT code, r²SCAN single point, 29 runs (24 atoms, 36 k-points): 8 to 19 s each on 16 vCPUs (Intel Xeon), summing to 5.9 min.", "Our DFT code, r²SCAN DFPT permittivity and Born charges with their ground state (12 atoms, 75 k-points, further k-points of its own for the field's response): 13 s on 16 vCPUs (Intel Xeon).", "phonopy, phonon spectrum and thermal properties from given force constants (12 atoms): 3 s on 4 vCPUs (AMD EPYC).", "phonopy, phonon density of states from given force constants (12 atoms): 2 s on 4 vCPUs (AMD EPYC).", "phonopy, phonon dispersion from given force constants (12 atoms): 1 s on 4 vCPUs (AMD EPYC).", "Together these used 1.9 vCPU-hours."]}}